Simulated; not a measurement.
{"material": "amorphous Al₀.₉Nb₀.₁O₁.₆ on monolayer MoS₂", "family": "amorphous insulators on monolayer channels", "design": {"channel": "MoS2", "host": "Al", "guest": "Nb", "share": 0.1, "nitrogen": 0}, "what": "one cell of amorphous Al₀.₉Nb₀.₁O₁.₆", "formula": "Al41Nb5O74", "method": "Quenched from the melt with the learned potential PET-MAD, which also gave the vibrations, and relaxed with its cell in r²SCAN (our DFT code). The gap with vibrations is from one snapshot, so its difference from the gap at rest is noisy. A gap is at Γ. It passes over one filled level for every 20 anions, and up to as many empty ones that are spread over fewer than ten atoms. The number of empty levels that are passed over is 4 in r²SCAN, 1 in HSE06, and in dielectric-dependent PBE0 1 at rest and 1 in the snapshot. So those four gaps may not all end on the same level. With 1 empty level passed over in each, and the same filled ones, the gaps would be 4.14, 5.26, 6.94 and 6.61 eV. Our DFT code is version 0.2.0, and VASP is version 6.6.1, in our patched build r10. PET-MAD gives forces in two ways, as the gradient of its energy and by a quicker direct prediction, which needn't agree with it. This cell was quenched with the gradient, and the glasses in the method's own check against measurements with the direct forces. The optical permittivity is from r²SCAN in VASP.", "check_against_measurements": {"summary": "This method failed its check, against 20 barriers for holes by photoemission on MoS₂ and WS₂ of one or more layers. A change of insulator was 1.31 eV off (root mean square), where 0.5 was allowed and predicting no change gives 1.28. The values were 1.0 eV off, and the worst, one each of TiO₂ and ZnO, 2.5 eV. Three changes of channel on silica were 0.95 eV off, against 0.57. Six conduction edges by internal photoemission were from 0.4 eV too low to 1.4 eV too high. These figures are from before hydrogen was tethered to the anions in the melt. The channel's gap, which the barrier for electrons subtracts, is unchecked, as are the density, the permittivity and the bonds.", "properties": {}}, "caveats": ["By our own rule, a cell is partly crystallised if its cations' strongest Bragg peak is over half a perfect crystal's. Glassy ones have 0.15 to 0.4 of it, and some lie between.", "The hybrid's gaps of these glasses can miss those of real films by about 2 eV either way. Silica's is 9.9 eV against a measured 8.9 (Afanas'ev and Stesmans, 2000)."], "quench_ps": 13.8, "partly_crystallised": false, "density_g_cm3": 3.194, "optical_permittivity_zz": 2.903, "gap_ev": {"r2scan": 4.301, "hse06": 5.258, "dielectric_dependent_pbe0": 6.942, "dielectric_dependent_pbe0_with_vibrations": 6.614}, "cations": {"Al": {"anions_around": 4.488, "median_bond_angstrom": 1.805}, "Nb": {"anions_around": 5.4, "median_bond_angstrom": 1.911}}, "largest_force_left_ev_angstrom": 0.045, "structure_from_learned_potential": {"lattice_angstrom": [[11.271, 0.0, 0.0], [0.0, 11.271, 0.0], [0.0, 0.0, 11.271]], "sites_fractional": [["O", 0.1491, 0.8133, 0.8826], ["O", 0.6805, 0.6501, 0.3813], ["O", 0.4817, 0.1465, 0.3955], ["O", 0.3088, 0.2994, 0.4971], ["Al", 0.5702, 0.0223, 0.4156], ["O", 0.696, 0.5921, 0.587], ["Al", 0.4042, 0.8817, 0.1328], ["O", 0.5272, 0.4113, 0.4586], ["Al", 0.7593, 0.7041, 0.945], ["O", 0.0182, 0.8926, 0.0362], ["O", 0.2933, 0.6922, 0.4253], ["O", 0.8331, 0.9959, 0.1683], ["Al", 0.9991, 0.7548, 0.8926], ["O", 0.2626, 0.5953, 0.8749], ["Al", 0.7406, 0.8875, 0.7849], ["O", 0.6645, 0.3977, 0.7344], ["Al", 0.6025, 0.0803, 0.648], ["Al", 0.1704, 0.0901, 0.7854], ["Al", 0.9141, 0.5206, 0.8352], ["Al", 0.1795, 0.7178, 0.5253], ["Nb", 0.1114, 0.987, 0.4167], ["O", 0.1263, 0.3216, 0.1036], ["Al", 0.9602, 0.0176, 0.9466], ["Al", 0.8473, 0.3853, 0.2689], ["O", 0.9114, 0.6691, 0.0018], ["Al", 0.8333, 0.6871, 0.3663], ["Al", 0.0411, 0.3367, 0.6862], ["O", 0.6482, 0.815, 0.9079], ["Al", 0.3984, 0.5127, 0.8524], ["O", 0.9808, 0.433, 0.943], ["O", 0.5619, 0.3759, 0.0999], ["Al", 0.1765, 0.3076, 0.4308], ["O", 0.5338, 0.2232, 0.6204], ["O", 0.2628, 0.0182, 0.468], ["O", 0.069, 0.9396, 0.2653], ["O", 0.0432, 0.3514, 0.5225], ["Al", 0.6617, 0.5516, 0.7331], ["Al", 0.5035, 0.7382, 0.6931], ["O", 0.4946, 0.7027, 0.542], ["O", 0.9096, 0.7387, 0.2328], ["O", 0.5186, 0.6035, 0.7748], ["O", 0.023, 0.6285, 0.7986], ["Al", 0.5348, 0.3129, 0.7452], ["Al", 0.9596, 0.2008, 0.478], ["O", 0.9513, 0.4657, 0.1789], ["O", 0.0182, 0.038, 0.8017], ["O", 0.481, 0.6169, 0.2513], ["O", 0.2702, 0.9785, 0.1312], ["O", 0.4367, 0.9768, 0.9855], ["O", 0.1322, 0.4341, 0.3407], ["O", 0.6911, 0.0417, 0.5195], ["Al", 0.0325, 0.4966, 0.4539], ["Nb", 0.5579, 0.5398, 0.1227], ["O", 0.4114, 0.4044, 0.7324], ["O", 0.6494, 0.8027, 0.6733], ["O", 0.574, 0.8595, 0.4126], ["O", 0.9377, 0.0374, 0.4611], ["O", 0.9998, 0.1418, 0.0272], ["O", 0.0937, 0.8448, 0.4964], ["Nb", 0.4436, 0.7361, 0.3725], ["Al", 0.8075, 0.1418, 0.2529], ["Al", 0.6567, 0.7484, 0.5164], ["Nb", 0.6737, 0.4766, 0.4501], ["O", 0.8101, 0.8059, 0.4685], ["Al", 0.1317, 0.4593, 0.1839], ["O", 0.6714, 0.0728, 0.2882], ["Al", 0.2588, 0.8315, 0.7695], ["O", 0.3088, 0.1663, 0.7163], ["O", 0.3087, 0.3697, 0.9079], ["O", 0.3777, 0.2143, 0.0691], ["O", 0.8734, 0.2465, 0.3559], ["O", 0.897, 0.5417, 0.3916], ["O", 0.7657, 0.3614, 0.5235], ["O", 0.8355, 0.9529, 0.6722], ["O", 0.6116, 0.0094, 0.7973], ["O", 0.9304, 0.2059, 0.6363], ["Al", 0.8818, 0.0862, 0.7361], ["Al", 0.2712, 0.6159, 0.0404], ["Al", 0.1636, 0.5869, 0.7431], ["Al", 0.9494, 0.8898, 0.1828], ["O", 0.8594, 0.8083, 0.8541], ["O", 0.8144, 0.0313, 0.8876], ["O", 0.817, 0.2594, 0.922], ["Al", 0.6609, 0.9972, 0.1504], ["Al", 0.6979, 0.1447, 0.89], ["O", 0.4473, 0.5691, 0.0], ["Al", 0.3341, 0.0488, 0.6074], ["O", 0.2298, 0.9647, 0.6973], ["Al", 0.5229, 0.9068, 0.8817], ["O", 0.286, 0.4758, 0.1288], ["O", 0.5594, 0.2386, 0.8812], ["O", 0.0872, 0.599, 0.5485], ["Al", 0.82, 0.9523, 0.5202], ["Al", 0.4588, 0.268, 0.4831], ["O", 0.1191, 0.6107, 0.1196], ["Al", 0.3246, 0.0756, 0.0251], ["O", 0.8254, 0.2696, 0.1559], ["O", 0.5624, 0.8835, 0.1449], ["Nb", 0.939, 0.2947, 0.0256], ["O", 0.7055, 0.4438, 0.2848], ["O", 0.6871, 0.6218, 0.0674], ["O", 0.7361, 0.1723, 0.7261], ["O", 0.6388, 0.1182, 0.0476], ["Al", 0.789, 0.3166, 0.673], ["O", 0.1212, 0.2426, 0.7822], ["O", 0.4782, 0.9994, 0.5914], ["O", 0.2371, 0.7117, 0.6727], ["Al", 0.2702, 0.3196, 0.7596], ["O", 0.9076, 0.4141, 0.7202], ["Al", 0.9642, 0.6186, 0.1349], ["Al", 0.2738, 0.3386, 0.0519], ["O", 0.101, 0.1721, 0.4094], ["O", 0.3012, 0.7723, 0.06], ["O", 0.7702, 0.5857, 0.8386], ["Al", 0.5335, 0.2384, 0.0358], ["O", 0.1691, 0.4364, 0.7059], ["O", 0.4174, 0.8278, 0.7909], ["O", 0.2107, 0.0379, 0.929], ["O", 0.3799, 0.8539, 0.2865], ["Al", 0.1881, 0.8926, 0.0203]]}, "structure_after_r2scan": {"lattice_angstrom": [[11.029, -0.03, 0.052], [-0.03, 11.207, 0.187], [0.052, 0.187, 11.589]], "sites_fractional": [["O", 0.1457, 0.8105, 0.882], ["O", 0.6728, 0.6605, 0.3839], ["O", 0.4855, 0.1592, 0.4044], ["O", 0.3089, 0.308, 0.502], ["Al", 0.5678, 0.0287, 0.4209], ["O", 0.7012, 0.5948, 0.586], ["Al", 0.4066, 0.8721, 0.13], ["O", 0.5326, 0.4211, 0.4665], ["Al", 0.7578, 0.6983, 0.9433], ["O", 0.0212, 0.8958, 0.0411], ["O", 0.2983, 0.6876, 0.429], ["O", 0.8345, 0.0002, 0.1747], ["Al", 0.998, 0.7441, 0.8876], ["O", 0.262, 0.5931, 0.8745], ["Al", 0.7397, 0.883, 0.7825], ["O", 0.6655, 0.3985, 0.7314], ["Al", 0.6041, 0.0814, 0.648], ["Al", 0.173, 0.0888, 0.7843], ["Al", 0.9118, 0.5102, 0.8329], ["Al", 0.1825, 0.7179, 0.5259], ["Nb", 0.1137, 0.9945, 0.4164], ["O", 0.1174, 0.3192, 0.1107], ["Al", 0.9628, 0.0128, 0.9429], ["Al", 0.8404, 0.3807, 0.2595], ["O", 0.9106, 0.6717, 0.0044], ["Al", 0.8306, 0.7002, 0.3659], ["Al", 0.044, 0.3357, 0.679], ["O", 0.6451, 0.808, 0.9035], ["Al", 0.4, 0.5107, 0.8559], ["O", 0.9761, 0.4316, 0.9474], ["O", 0.5654, 0.3698, 0.1005], ["Al", 0.1782, 0.3173, 0.4304], ["O", 0.536, 0.2267, 0.6244], ["O", 0.2656, 0.0286, 0.4704], ["O", 0.0721, 0.9506, 0.2689], ["O", 0.0419, 0.3575, 0.5199], ["Al", 0.663, 0.5538, 0.7298], ["Al", 0.4984, 0.7399, 0.6916], ["O", 0.4928, 0.7061, 0.5453], ["O", 0.9108, 0.7461, 0.2329], ["O", 0.5174, 0.6039, 0.7736], ["O", 0.0216, 0.6214, 0.798], ["Al", 0.5354, 0.3101, 0.748], ["Al", 0.9573, 0.2071, 0.4757], ["O", 0.9483, 0.475, 0.1882], ["O", 0.0198, 0.0337, 0.801], ["O", 0.4815, 0.6128, 0.2483], ["O", 0.2703, 0.9697, 0.1246], ["O", 0.4428, 0.9719, 0.9854], ["O", 0.1315, 0.4428, 0.3392], ["O", 0.6932, 0.0486, 0.5198], ["Al", 0.0296, 0.5049, 0.4506], ["Nb", 0.5552, 0.534, 0.1248], ["O", 0.412, 0.4037, 0.7416], ["O", 0.6495, 0.802, 0.6731], ["O", 0.5698, 0.866, 0.4151], ["O", 0.9406, 0.0419, 0.4634], ["O", 0.0059, 0.1384, 0.0154], ["O", 0.099, 0.8477, 0.4929], ["Nb", 0.4505, 0.7324, 0.3715], ["Al", 0.8049, 0.1395, 0.2561], ["Al", 0.6549, 0.7522, 0.5199], ["Nb", 0.6831, 0.4839, 0.4509], ["O", 0.8093, 0.8129, 0.469], ["Al", 0.1264, 0.4591, 0.1841], ["O", 0.664, 0.0714, 0.2874], ["Al", 0.2535, 0.8321, 0.7668], ["O", 0.3119, 0.1675, 0.7174], ["O", 0.2997, 0.3644, 0.9115], ["O", 0.376, 0.2086, 0.0686], ["O", 0.8676, 0.2467, 0.3534], ["O", 0.8901, 0.5569, 0.4002], ["O", 0.773, 0.3633, 0.5241], ["O", 0.835, 0.9546, 0.6721], ["O", 0.6097, 0.0069, 0.7945], ["O", 0.9346, 0.2037, 0.6319], ["Al", 0.8843, 0.085, 0.7352], ["Al", 0.2735, 0.6108, 0.037], ["Al", 0.1663, 0.5848, 0.7453], ["Al", 0.9565, 0.8982, 0.1845], ["O", 0.8603, 0.8026, 0.8475], ["O", 0.8139, 0.0253, 0.8866], ["O", 0.8115, 0.2544, 0.9242], ["Al", 0.6605, 0.9951, 0.1545], ["Al", 0.6961, 0.1381, 0.8904], ["O", 0.4475, 0.5637, 0.999], ["Al", 0.3337, 0.0543, 0.6075], ["O", 0.2262, 0.9668, 0.6943], ["Al", 0.5198, 0.9019, 0.8792], ["O", 0.2849, 0.469, 0.1265], ["O", 0.5581, 0.2353, 0.8828], ["O", 0.0866, 0.5995, 0.5463], ["Al", 0.8214, 0.9556, 0.524], ["Al", 0.4618, 0.2772, 0.4901], ["O", 0.1198, 0.6114, 0.1158], ["Al", 0.3274, 0.0701, 0.0212], ["O", 0.8249, 0.2659, 0.1546], ["O", 0.5674, 0.875, 0.1464], ["Nb", 0.9364, 0.2866, 0.0221], ["O", 0.7034, 0.4494, 0.2869], ["O", 0.6857, 0.6168, 0.0663], ["O", 0.7385, 0.1724, 0.7285], ["O", 0.6394, 0.1137, 0.0477], ["Al", 0.789, 0.3166, 0.6702], ["O", 0.1186, 0.2405, 0.7798], ["O", 0.4789, 0.0015, 0.5921], ["O", 0.2351, 0.7135, 0.6727], ["Al", 0.2689, 0.319, 0.7659], ["O", 0.9093, 0.4079, 0.7221], ["Al", 0.9626, 0.6266, 0.1377], ["Al", 0.2679, 0.3324, 0.0543], ["O", 0.1019, 0.1821, 0.4071], ["O", 0.3054, 0.7665, 0.0539], ["O", 0.7684, 0.5804, 0.8397], ["Al", 0.5352, 0.2359, 0.0351], ["O", 0.1711, 0.4369, 0.7053], ["O", 0.4135, 0.8279, 0.7892], ["O", 0.2167, 0.0321, 0.9231], ["O", 0.3789, 0.8433, 0.2807], ["Al", 0.1902, 0.886, 0.0158]]}, "run_times": ["r²SCAN and HSE06 on the channel in our DFT code, 2 runs (3 to 12 atoms): 8 to 30 s each on 16 vCPUs (AMD EPYC, Intel Xeon).", "melt and quench of the film with PET-MAD, 16 runs (142 atoms): 1,192 to 1,710 s each on 4 vCPUs (Intel Xeon).", "relaxation of the sheet on the film with PET-MAD and D3, 16 runs (178 atoms): 500 to 867 s each on 4 vCPUs (AMD EPYC).", "r²SCAN+rVV10 relaxation of the stack in our DFT code, 16 runs (178 atoms): 46 to 135 s each on 16 vCPUs (AMD EPYC, Intel Xeon).", "melt, quench and vibrations of the glass with PET-MAD, on its energy's gradient, 6 runs (120 atoms): 4,209 to 6,207 s each on 4 vCPUs (AMD EPYC).", "r²SCAN relaxation of the glass in our DFT code, 6 runs (120 atoms): 85 to 287 s each on 16 vCPUs (AMD EPYC, Intel Xeon).", "levels of the glass in our DFT code, once with HSE06 and twice with dielectric-dependent PBE0, 6 runs (120 atoms): 135 to 245 s each on 16 vCPUs (AMD EPYC)."]}